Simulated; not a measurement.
{"formula": "CaZrRuO6", "space_group": "P-31c", "property": "surface energy and work function", "of": {"face": "(1 0 -1 0)", "termination": "Zr (out of ZrRu), with 2 O at 0.20 Å, 2 O at 1.45 Å, Ru (out of ZrRu) at 1.53 Å and 2 O at 2.95 Å beneath it as cut"}, "method": {"name": "r²SCAN on a slab", "program": "dft"}, "notes": ["The cut isn't flat, but goes round some atoms.", "The cut breaks 7.7 Ca–O (2.37 Å) and 7.7 Zr–O (2.09 Å) bonds per nm², for the two new faces together.", "The slab is bare and stoichiometric. A learned potential (PET-OMat) chose its cut and starting positions, from which r²SCAN relaxed it.", "The remaining notes are on the crystal's structure and ground state.", "Without a U, r²SCAN can turn an insulating oxide or halide with moments into a metal.", "r²SCAN can give a metal moments that are too large, or that the real one lacks, and can choose the wrong order."], "caution": "Some of these results are doubtful; see the notes after them.", "structure": {"cell": {"a": 5.305, "c": 9.761}, "sites": [["Ca", "2b", 0, 0, 0], ["Zr", "2c", "1/3", "2/3", 0.25], ["Ru", "2d", "2/3", "1/3", 0.25], ["O", "12i", 0.0246, 0.3764, 0.6404]], "relaxed_in": "r²SCAN", "starting_structure": "a calculated one from the Alexandria database", "slab": {"atoms": 54, "thickness_A": 13.8, "surface_cell": {"a": 5.31, "b": 9.76, "gamma": 90.0}}}, "values": {"surface_energy_J_per_m2": null, "work_function_eV": null}, "ground_state": {"method": "r²SCAN", "program": "dft", "energy_above_hull_meV_per_atom": 120, "magnetic_order": "ferromagnetic"}, "notes_on_the_results": {"notes": ["The slab, or the cell that it's set against, may not have kept the crystal's state of spins and orbitals. So its figures are unreliable, and none is given as a value.", "The remaining notes are on the crystal's structure and ground state.", "The Ru ions lie on a symmetry axis and, by a rough count from the net moment, may have their d level partly filled. Uniform strains that split it led to no clearly lower state, but no run started from a Jahn–Teller distortion that alternates from ion to ion. So r²SCAN could have missed a gap that needs such a distortion, or an order of the orbitals or charges.", "The ground state leaves out spin–orbit coupling, which is strong on Ru, and can change or remove the moments, and with them the order and any gap."], "on_the_method": {"known_error": "None applies, since it gives no value."}}, "run_times": {"this_property": ["The learned potential PET-OMat, first guess at the structure, which DFT may not use (18 atoms): 7 s on 4 vCPUs (Intel Xeon).", "The learned potential PET-OMat, screening and relaxations of candidate slabs, 4 runs: from 1.8 min (at most 96 atoms, 1 face) to 7.8 min (at most 96 atoms, 11 faces) on 16 vCPUs (AMD EPYC), summing to 17 min.", "r²SCAN relaxation in a fixed cell, 4 runs (spin-polarised, cell with vacuum): from 67 s (36 atoms, 49 k-points, 5 steps) to 7.5 min (72 atoms, 21 k-points, 7 steps) on 16 vCPUs (Intel Xeon), summing to 16 min.", "r²SCAN single point, 8 runs (spin-polarised): from 16 s (18 atoms, 847 k-points) to 12 min (72 atoms, 55 k-points, cell with vacuum) on 16 vCPUs, summing to 35 min.", "Together these used 18 vCPU-hours.", "These runs were for 4 cuts of its faces together."]}}